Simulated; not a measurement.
{"material": "amorphous Sc₀.₅Si₀.₅O₁.₀₇N₀.₄₆ on GaN", "family": "amorphous insulators on GaN and silicon carbide", "design": {"channel": "GaN", "host": "Si", "guest": "Sc", "share": 0.5, "nitrogen": 0.3}, "what": "one periodic stack of amorphous Sc₀.₅Si₀.₅O₁.₀₇N₀.₄₆ and GaN(0001), with two interfaces", "formula": "Ga120Sc24H18N144O57Si24", "method": "Quenched from the melt with the learned potential PET-MAD, and partly relaxed in r²SCAN with the channel's inner planes held. The barriers use this stack's line-up, HSE06 edges for the channel, and dielectric-dependent PBE0 edges for the vibrating glass. The channel is two mirrored halves, whose backs are capped with hydrogen and face each other across a gap.", "check_against_measurements": {"summary": "Barriers for holes were compared with 18 photoemission values from three groups, mostly of simple oxides on GaN. A change of insulator within one group's values was 0.63 eV off, against 1.03 eV for predicting no change, but among the metal oxides alone it was hardly better than predicting no change. Barriers for electrons failed the same check (1.6 eV off, no better than no change), and oxynitrides, the interface's own dipole and the other properties are unchecked.", "properties": {"barrier for holes": {"bar": "missed, with an error in a change of 0.63 eV, where 0.5 was allowed and predicting no change gives 1.03", "least_change_taken_as_resolved": "0.65 eV"}}, "failed": {"barrier for electrons": "an error in a change of 1.63 eV, against a bar of 0.50 and 1.60 for predicting no change"}}, "known_limit": "Against 12 measured cases on GaN and SiC, ten of this method's conduction edges were within about 0.8 eV, as often high as low. MgO's was about 3 eV too low, and that of an oxide of Al and Ti 1.5 eV too high. So a change in the barrier for electrons between insulators was no better than predicting none.", "caveats": ["By our own rule, a cell is partly crystallised if its cations' strongest Bragg peak is over half a perfect crystal's. Glassy ones have 0.15 to 0.4 of it, and some lie between.", "The hybrid's gaps of these glasses can miss those of real films by about 2 eV either way. Silica's is 9.9 eV against a measured 8.9 (Afanas'ev and Stesmans, 2000), and MgO's barriers on GaN are 2.3 eV for holes and 0.1 for electrons, against a measured 1.2 and 2.8 (Supardan and colleagues, 2019)."], "against_photoemission": "This very pair wasn't compared. In the check's SiO₂ on GaN, the barrier for holes is within 0.1 eV of the median of 2 series of measurements (whose values span 1.2 eV). Nitrogen moves the valence edge, and this design may miss by another amount.", "quench_ps": 13.8, "partly_crystallised": false, "strongest_bragg_peak_of_the_cations": 0.244, "barriers_ev": {"electrons": 2.903, "holes": -0.438}, "r2scan_gap_at_one_k_point_ev": 0.998, "largest_force_left_ev_angstrom": 0.113, "structure_from_learned_potential": {"lattice_angstrom": [[9.567, 5.524, 0.0], [-9.567, 5.524, 0.0], [0.0, 0.0, 46.554]], "sites_fractional": [["Ga", 0.0042, 0.5059, 0.6015], ["Ga", 0.1704, 0.8358, 0.6042], ["Ga", 0.0042, 0.0008, 0.6031], ["Ga", 0.1743, 0.3425, 0.6027], ["Ga", 0.3341, 0.6773, 0.6012], ["Ga", 0.3364, 0.1695, 0.6032], ["Ga", 0.5029, 0.5144, 0.6046], ["Ga", 0.6706, 0.8412, 0.6015], ["Ga", 0.5114, 0.0099, 0.602], ["Ga", 0.6743, 0.3465, 0.601], ["Ga", 0.8419, 0.6732, 0.603], ["Ga", 0.8418, 0.175, 0.5982], ["N", 0.1657, 0.6726, 0.5877], ["N", 0.3391, 0.003, 0.5904], ["N", 0.1702, 0.1718, 0.5902], ["N", 0.337, 0.5076, 0.5883], ["N", 0.5049, 0.8418, 0.588], ["N", 0.502, 0.3426, 0.5906], ["N", 0.6734, 0.6737, 0.5898], ["N", 0.8399, 0.0053, 0.5884], ["N", 0.6745, 0.1786, 0.5879], ["N", 0.8382, 0.5074, 0.5874], ["N", 0.0071, 0.8384, 0.5884], ["N", 0.0086, 0.34, 0.5878], ["Ga", 0.1662, 0.6678, 0.5464], ["Ga", 0.3333, 0.9995, 0.5474], ["Ga", 0.1667, 0.1672, 0.5474], ["Ga", 0.334, 0.5007, 0.5468], ["Ga", 0.5004, 0.8341, 0.5464], ["Ga", 0.4999, 0.3351, 0.5475], ["Ga", 0.6675, 0.6668, 0.5473], ["Ga", 0.8345, 0.9997, 0.5463], ["Ga", 0.6671, 0.1682, 0.546], ["Ga", 0.8342, 0.5013, 0.5462], ["Ga", 0.001, 0.8334, 0.5469], ["Ga", 0.0021, 0.3351, 0.546], ["N", 0.0, 0.5, 0.5332], ["N", 0.1667, 0.8333, 0.5332], ["N", 0.0, 0.0, 0.5332], ["N", 0.1667, 0.3333, 0.5332], ["N", 0.3333, 0.6667, 0.5332], ["N", 0.3333, 0.1667, 0.5332], ["N", 0.5, 0.5, 0.5332], ["N", 0.6667, 0.8333, 0.5332], ["N", 0.5, 0.0, 0.5332], ["N", 0.6667, 0.3333, 0.5332], ["N", 0.8333, 0.6667, 0.5332], ["N", 0.8333, 0.1667, 0.5332], ["Ga", 0.0, 0.5, 0.4911], ["Ga", 0.1667, 0.8333, 0.4911], ["Ga", 0.0, 0.0, 0.4911], ["Ga", 0.1667, 0.3333, 0.4911], ["Ga", 0.3333, 0.6667, 0.4911], ["Ga", 0.3333, 0.1667, 0.4911], ["Ga", 0.5, 0.5, 0.4911], ["Ga", 0.6667, 0.8333, 0.4911], ["Ga", 0.5, 0.0, 0.4911], ["Ga", 0.6667, 0.3333, 0.4911], ["Ga", 0.8333, 0.6667, 0.4911], ["Ga", 0.8333, 0.1667, 0.4911], ["N", 0.1667, 0.6667, 0.4774], ["N", 0.3333, 1.0, 0.4774], ["N", 0.1667, 0.1667, 0.4774], ["N", 0.3333, 0.5, 0.4774], ["N", 0.5, 0.8333, 0.4774], ["N", 0.5, 0.3333, 0.4774], ["N", 0.6667, 0.6667, 0.4774], ["N", 0.8333, 1.0, 0.4774], ["N", 0.6667, 0.1667, 0.4774], ["N", 0.8333, 0.5, 0.4774], ["N", 0.0, 0.8333, 0.4774], ["N", 1.0, 0.3333, 0.4774], ["Ga", 0.1667, 0.6667, 0.4353], ["Ga", 0.3333, 1.0, 0.4353], ["Ga", 0.1667, 0.1667, 0.4353], ["Ga", 0.3333, 0.5, 0.4353], ["Ga", 0.5, 0.8333, 0.4353], ["Ga", 0.5, 0.3333, 0.4353], ["Ga", 0.6667, 0.6667, 0.4353], ["Ga", 0.8333, 1.0, 0.4353], ["Ga", 0.6667, 0.1667, 0.4353], ["Ga", 0.8333, 0.5, 0.4353], ["Ga", 0.0, 0.8333, 0.4353], ["Ga", 1.0, 0.3333, 0.4353], ["N", 0.0, 0.5, 0.4216], ["N", 0.1667, 0.8333, 0.4216], ["N", 0.0, 0.0, 0.4216], ["N", 0.1667, 0.3333, 0.4216], ["N", 0.3333, 0.6667, 0.4216], ["N", 0.3333, 0.1667, 0.4216], ["N", 0.5, 0.5, 0.4216], ["N", 0.6667, 0.8333, 0.4216], ["N", 0.5, 0.0, 0.4216], ["N", 0.6667, 0.3333, 0.4216], ["N", 0.8333, 0.6667, 0.4216], ["N", 0.8333, 0.1667, 0.4216], ["Ga", 0.0, 0.5, 0.3795], ["Ga", 0.1667, 0.8333, 0.3795], ["Ga", 0.0, 0.0, 0.3795], ["Ga", 0.1667, 0.3333, 0.3795], ["Ga", 0.3333, 0.6667, 0.3795], ["Ga", 0.3333, 0.1667, 0.3795], ["Ga", 0.5, 0.5, 0.3795], ["Ga", 0.6667, 0.8333, 0.3795], ["Ga", 0.5, 0.0, 0.3795], ["Ga", 0.6667, 0.3333, 0.3795], ["Ga", 0.8333, 0.6667, 0.3795], ["Ga", 0.8333, 0.1667, 0.3795], ["N", 0.1667, 0.6667, 0.3658], ["N", 0.3333, 1.0, 0.3658], ["N", 0.1667, 0.1667, 0.3658], ["N", 0.3333, 0.5, 0.3658], ["N", 0.5, 0.8333, 0.3658], ["N", 0.5, 0.3333, 0.3658], ["N", 0.6667, 0.6667, 0.3658], ["N", 0.8333, 1.0, 0.3658], ["N", 0.6667, 0.1667, 0.3658], ["N", 0.8333, 0.5, 0.3658], ["N", 0.0, 0.8333, 0.3658], ["N", 1.0, 0.3333, 0.3658], ["H", 0.3333, 1.0, 0.3439], ["H", 0.1667, 0.1667, 0.3439], ["H", 0.3333, 0.5, 0.3439], ["H", 0.5, 0.8333, 0.3439], ["H", 0.6667, 0.6667, 0.3439], ["H", 0.6667, 0.1667, 0.3439], ["H", 0.8333, 0.5, 0.3439], ["H", 0.0, 0.8333, 0.3439], ["H", 1.0, 0.3333, 0.3439], ["Ga", 0.9963, 0.4923, 0.0031], ["Ga", 0.1642, 0.8286, 0.9991], ["Ga", 0.0022, 0.9953, 0.9973], ["Ga", 0.1636, 0.3304, 0.9981], ["Ga", 0.3311, 0.663, 0.0051], ["Ga", 0.3335, 0.159, 0.0036], ["Ga", 0.4895, 0.4859, 0.0007], ["Ga", 0.6656, 0.8268, 0.0078], ["Ga", 0.4997, 0.994, 0.0007], ["Ga", 0.6597, 0.3197, 0.9974], ["Ga", 0.8316, 0.6572, 0.9973], ["Ga", 0.8279, 0.1543, 0.9969], ["N", 0.1612, 0.6632, 0.0155], ["N", 0.3294, 0.9889, 0.0154], ["N", 0.1656, 0.1651, 0.013], ["N", 0.3307, 0.4941, 0.015], ["N", 0.5009, 0.829, 0.0156], ["N", 0.5012, 0.3279, 0.0147], ["N", 0.6628, 0.6562, 0.0117], ["N", 0.8347, 0.9936, 0.013], ["N", 0.6681, 0.1612, 0.0137], ["N", 0.8258, 0.49, 0.0127], ["N", 0.9944, 0.825, 0.0124], ["N", 0.9942, 0.3216, 0.0131], ["Ga", 0.1652, 0.6672, 0.0568], ["Ga", 0.3324, 0.9977, 0.0565], ["Ga", 0.1663, 0.167, 0.0553], ["Ga", 0.3326, 0.498, 0.0565], ["Ga", 0.4992, 0.834, 0.0575], ["Ga", 0.5012, 0.3324, 0.0562], ["Ga", 0.6667, 0.6633, 0.0561], ["Ga", 0.8362, 0.0024, 0.056], ["Ga", 0.6677, 0.167, 0.0553], ["Ga", 0.8315, 0.4982, 0.0552], ["Ga", 0.9996, 0.8324, 0.0548], ["Ga", 0.9995, 0.331, 0.0553], ["N", 0.0, 0.5, 0.0695], ["N", 0.1667, 0.8333, 0.0695], ["N", 0.0, 0.0, 0.0695], ["N", 0.1667, 0.3333, 0.0695], ["N", 0.3333, 0.6667, 0.0695], ["N", 0.3333, 0.1667, 0.0695], ["N", 0.5, 0.5, 0.0695], ["N", 0.6667, 0.8333, 0.0695], ["N", 0.5, 0.0, 0.0695], ["N", 0.6667, 0.3333, 0.0695], ["N", 0.8333, 0.6667, 0.0695], ["N", 0.8333, 0.1667, 0.0695], ["Ga", 0.0, 0.5, 0.1116], ["Ga", 0.1667, 0.8333, 0.1116], ["Ga", 0.0, 0.0, 0.1116], ["Ga", 0.1667, 0.3333, 0.1116], ["Ga", 0.3333, 0.6667, 0.1116], ["Ga", 0.3333, 0.1667, 0.1116], ["Ga", 0.5, 0.5, 0.1116], ["Ga", 0.6667, 0.8333, 0.1116], ["Ga", 0.5, 0.0, 0.1116], ["Ga", 0.6667, 0.3333, 0.1116], ["Ga", 0.8333, 0.6667, 0.1116], ["Ga", 0.8333, 0.1667, 0.1116], ["N", 0.1667, 0.6667, 0.1253], ["N", 0.3333, 1.0, 0.1253], ["N", 0.1667, 0.1667, 0.1253], ["N", 0.3333, 0.5, 0.1253], ["N", 0.5, 0.8333, 0.1253], ["N", 0.5, 0.3333, 0.1253], ["N", 0.6667, 0.6667, 0.1253], ["N", 0.8333, 1.0, 0.1253], ["N", 0.6667, 0.1667, 0.1253], ["N", 0.8333, 0.5, 0.1253], ["N", 0.0, 0.8333, 0.1253], ["N", 1.0, 0.3333, 0.1253], ["Ga", 0.1667, 0.6667, 0.1674], ["Ga", 0.3333, 1.0, 0.1674], ["Ga", 0.1667, 0.1667, 0.1674], ["Ga", 0.3333, 0.5, 0.1674], ["Ga", 0.5, 0.8333, 0.1674], ["Ga", 0.5, 0.3333, 0.1674], ["Ga", 0.6667, 0.6667, 0.1674], ["Ga", 0.8333, 1.0, 0.1674], ["Ga", 0.6667, 0.1667, 0.1674], ["Ga", 0.8333, 0.5, 0.1674], ["Ga", 0.0, 0.8333, 0.1674], ["Ga", 1.0, 0.3333, 0.1674], ["N", 0.0, 0.5, 0.1811], ["N", 0.1667, 0.8333, 0.1811], ["N", 0.0, 0.0, 0.1811], ["N", 0.1667, 0.3333, 0.1811], ["N", 0.3333, 0.6667, 0.1811], ["N", 0.3333, 0.1667, 0.1811], ["N", 0.5, 0.5, 0.1811], ["N", 0.6667, 0.8333, 0.1811], ["N", 0.5, 0.0, 0.1811], ["N", 0.6667, 0.3333, 0.1811], ["N", 0.8333, 0.6667, 0.1811], ["N", 0.8333, 0.1667, 0.1811], ["Ga", 0.0, 0.5, 0.2232], ["Ga", 0.1667, 0.8333, 0.2232], ["Ga", 0.0, 0.0, 0.2232], ["Ga", 0.1667, 0.3333, 0.2232], ["Ga", 0.3333, 0.6667, 0.2232], ["Ga", 0.3333, 0.1667, 0.2232], ["Ga", 0.5, 0.5, 0.2232], ["Ga", 0.6667, 0.8333, 0.2232], ["Ga", 0.5, 0.0, 0.2232], ["Ga", 0.6667, 0.3333, 0.2232], ["Ga", 0.8333, 0.6667, 0.2232], ["Ga", 0.8333, 0.1667, 0.2232], ["N", 0.1667, 0.6667, 0.2369], ["N", 0.3333, 1.0, 0.2369], ["N", 0.1667, 0.1667, 0.2369], ["N", 0.3333, 0.5, 0.2369], ["N", 0.5, 0.8333, 0.2369], ["N", 0.5, 0.3333, 0.2369], ["N", 0.6667, 0.6667, 0.2369], ["N", 0.8333, 1.0, 0.2369], ["N", 0.6667, 0.1667, 0.2369], ["N", 0.8333, 0.5, 0.2369], ["N", 0.0, 0.8333, 0.2369], ["N", 1.0, 0.3333, 0.2369], ["H", 0.3333, 1.0, 0.2588], ["H", 0.1667, 0.1667, 0.2588], ["H", 0.3333, 0.5, 0.2588], ["H", 0.5, 0.8333, 0.2588], ["H", 0.6667, 0.6667, 0.2588], ["H", 0.6667, 0.1667, 0.2588], ["H", 0.8333, 0.5, 0.2588], ["H", 0.0, 0.8333, 0.2588], ["H", 1.0, 0.3333, 0.2588], ["N", 0.6877, 0.1419, 0.9034], ["O", 0.5689, 0.9149, 0.7932], ["O", 0.031, 0.0037, 0.9591], ["Si", 0.2206, 0.6605, 0.8397], ["Si", 0.1784, 0.5315, 0.9509], ["Sc", 0.7217, 0.3126, 0.8747], ["Sc", 0.4686, 0.7084, 0.8], ["O", 0.1577, 0.8282, 0.9578], ["N", 0.1255, 0.2078, 0.707], ["O", 0.5142, 0.5496, 0.7995], ["Si", 0.4905, 0.8919, 0.7621], ["Sc", 0.1938, 0.0435, 0.9375], ["O", 0.4271, 0.9169, 0.6964], ["Sc", 0.361, 0.3612, 0.7811], ["N", 0.4857, 0.5644, 0.6446], ["O", 0.5788, 0.058, 0.6406], ["O", 0.2116, 0.0961, 0.862], ["Si", 0.0246, 0.2752, 0.7166], ["Sc", 0.6989, 0.0857, 0.8188], ["N", 0.3083, 0.6768, 0.6403], ["O", 0.2928, 0.7804, 0.811], ["O", 0.7678, 0.9101, 0.8882], ["N", 0.2857, 0.0289, 0.8093], ["N", 0.3819, 0.0495, 0.9158], ["N", 0.149, 0.2171, 0.7666], ["Si", 0.4398, 0.1189, 0.7899], ["O", 0.8101, 0.2891, 0.8373], ["O", 0.3964, 0.4306, 0.7406], ["O", 0.6508, 0.5246, 0.8433], ["O", 0.5719, 0.187, 0.7041], ["O", 0.4376, 0.322, 0.6867], ["O", 0.4873, 0.8437, 0.9099], ["Sc", 0.9726, 0.5282, 0.7227], ["O", 0.9692, 0.321, 0.6878], ["Sc", 0.4845, 0.9915, 0.8796], ["Sc", 0.1277, 0.8627, 0.7305], ["N", 0.1894, 0.3858, 0.9585], ["O", 0.5607, 0.6691, 0.8732], ["Si", 0.1432, 0.1242, 0.7367], ["Si", 0.702, 0.0296, 0.6534], ["N", 0.597, 0.4262, 0.896], ["N", 0.6753, 0.8685, 0.6426], ["Sc", 0.6963, 0.9823, 0.9211], ["Si", 0.0607, 0.5547, 0.8922], ["O", 0.8965, 0.4799, 0.7684], ["Sc", 0.2708, 0.7628, 0.6756], ["N", 0.6348, 0.2905, 0.9552], ["O", 0.8197, 0.6247, 0.9571], ["O", 0.4448, 0.2429, 0.7713], ["Sc", 0.3387, 0.8391, 0.9373], ["Si", 0.9975, 0.3374, 0.6539], ["Sc", 0.8104, 0.2822, 0.9346], ["O", 0.3131, 0.5835, 0.8267], ["N", 0.8723, 0.6696, 0.6436], ["O", 0.0203, 0.5004, 0.9631], ["O", 0.3435, 0.1618, 0.6428], ["Si", 0.2047, 0.1038, 0.8278], ["N", 0.7101, 0.7889, 0.8262], ["N", 0.4992, 0.9903, 0.9611], ["O", 0.8611, 0.1699, 0.6409], ["Si", 0.0094, 0.83, 0.6565], ["Si", 0.8082, 0.5637, 0.7633], ["O", 0.1434, 0.7001, 0.7104], ["O", 0.5867, 0.1614, 0.8028], ["Sc", 0.8314, 0.8014, 0.72], ["N", 0.7964, 0.6527, 0.7914], ["O", 0.0418, 0.6968, 0.8945], ["O", 0.0606, 0.5988, 0.8266], ["Si", 0.6763, 0.8339, 0.8599], ["O", 0.0666, 0.3193, 0.8118], ["Sc", 0.3143, 0.5496, 0.7313], ["Si", 0.553, 0.5108, 0.8715], ["Si", 0.7781, 0.0303, 0.7533], ["Sc", 0.2185, 0.3942, 0.845], ["O", 0.7015, 0.0468, 0.6873], ["O", 0.116, 0.8075, 0.7722], ["O", 0.015, 0.9609, 0.7415], ["N", 0.7548, 0.8664, 0.7524], ["O", 0.6692, 0.4586, 0.7453], ["O", 0.3865, 0.9654, 0.7697], ["Si", 0.848, 0.5082, 0.6556], ["Si", 0.3209, 0.5454, 0.6547], ["O", 0.2812, 0.2699, 0.8198], ["Si", 0.6153, 0.7139, 0.6598], ["O", 0.5178, 0.1726, 0.8634], ["O", 0.1563, 0.8309, 0.646], ["O", 0.3856, 0.406, 0.8665], ["N", 0.1718, 0.3672, 0.6458], ["Sc", 0.4945, 0.3166, 0.7284], ["N", 0.1857, 0.6146, 0.9203], ["N", 0.9662, 0.4626, 0.6411], ["O", 0.466, 0.4424, 0.9608], ["O", 0.0148, 0.969, 0.642], ["O", 0.2676, 0.0891, 0.7282], ["O", 0.3841, 0.5255, 0.9181], ["O", 0.3554, 0.1378, 0.9651], ["O", 0.0431, 0.0519, 0.8139], ["Sc", 0.641, 0.4694, 0.9376], ["O", 0.0084, 0.849, 0.6909], ["O", 0.6731, 0.7186, 0.6906], ["O", 0.2817, 0.2485, 0.922], ["N", 0.8983, 0.4346, 0.9043], ["O", 0.9054, 0.6763, 0.7372], ["O", 0.3184, 0.5772, 0.6888], ["O", 0.8471, 0.4935, 0.6896], ["Sc", 0.8569, 0.8729, 0.7899], ["O", 0.095, 0.4274, 0.7333], ["Si", 0.4847, 0.125, 0.9468], ["Sc", 0.3608, 0.6488, 0.8912], ["Sc", 0.5246, 0.2316, 0.6649], ["Si", 0.5765, 0.0416, 0.7079], ["O", 0.8182, 0.1286, 0.9573], ["Sc", 0.3892, 0.2198, 0.8852], ["Si", 0.2432, 0.8715, 0.7934], ["O", 0.319, 0.7828, 0.864], ["O", 0.6905, 0.3831, 0.642], ["Si", 0.3256, 0.3941, 0.939], ["O", 0.8856, 0.1576, 0.7322], ["O", 0.3118, 0.6703, 0.9663], ["N", 0.1548, 0.5184, 0.8678], ["O", 0.6102, 0.9366, 0.8515], ["Sc", 0.9461, 0.4225, 0.8085], ["Sc", 0.2441, 0.2296, 0.6715], ["N", 0.3995, 0.7186, 0.7578], ["Si", 0.6709, 0.6222, 0.8152], ["Sc", 0.9988, 0.6558, 0.9353], ["N", 0.6185, 0.0161, 0.7416], ["N", 0.8527, 0.0918, 0.7875], ["Si", 0.0312, 0.178, 0.7932]]}, "structure_after_r2scan": {"lattice_angstrom": [[9.567, 5.524, 0.0], [-9.567, 5.524, 0.0], [0.0, 0.0, 46.554]], "sites_fractional": [["Ga", 0.0023, 0.5051, 0.6019], ["Ga", 0.1689, 0.8355, 0.6047], ["Ga", 0.0031, 0.0004, 0.6033], ["Ga", 0.1726, 0.3422, 0.6033], ["Ga", 0.3325, 0.6769, 0.6016], ["Ga", 0.3348, 0.1689, 0.6034], ["Ga", 0.5009, 0.5141, 0.6051], ["Ga", 0.6691, 0.8409, 0.602], ["Ga", 0.51, 0.0093, 0.6021], ["Ga", 0.6729, 0.346, 0.6014], ["Ga", 0.8409, 0.6727, 0.6033], ["Ga", 0.8404, 0.1745, 0.5989], ["N", 0.1639, 0.6724, 0.5879], ["N", 0.3379, 0.0025, 0.5904], ["N", 0.1687, 0.1717, 0.5902], ["N", 0.3354, 0.5069, 0.5884], ["N", 0.5039, 0.8415, 0.588], ["N", 0.501, 0.3423, 0.5906], ["N", 0.672, 0.6735, 0.59], ["N", 0.8388, 0.0052, 0.5886], ["N", 0.6739, 0.1785, 0.588], ["N", 0.8368, 0.507, 0.5875], ["N", 0.0062, 0.8382, 0.5884], ["N", 0.007, 0.3393, 0.588], ["Ga", 0.1659, 0.6678, 0.5467], ["Ga", 0.3331, 0.9993, 0.5476], ["Ga", 0.1666, 0.1674, 0.5477], ["Ga", 0.3337, 0.5006, 0.5471], ["Ga", 0.5003, 0.8341, 0.5466], ["Ga", 0.4998, 0.3352, 0.5478], ["Ga", 0.6674, 0.6668, 0.5476], ["Ga", 0.8344, 0.9998, 0.5466], ["Ga", 0.6671, 0.1683, 0.5463], ["Ga", 0.8341, 0.5013, 0.5465], ["Ga", 0.001, 0.8333, 0.5471], ["Ga", 0.002, 0.335, 0.5464], ["N", 0.0, 0.5, 0.5332], ["N", 0.1667, 0.8333, 0.5332], ["N", 0.0, 0.0, 0.5332], ["N", 0.1667, 0.3333, 0.5332], ["N", 0.3333, 0.6667, 0.5332], ["N", 0.3333, 0.1667, 0.5332], ["N", 0.5, 0.5, 0.5332], ["N", 0.6667, 0.8333, 0.5332], ["N", 0.5, 0.0, 0.5332], ["N", 0.6667, 0.3333, 0.5332], ["N", 0.8333, 0.6667, 0.5332], ["N", 0.8333, 0.1667, 0.5332], ["Ga", 0.0, 0.5, 0.4911], ["Ga", 0.1667, 0.8333, 0.4911], ["Ga", 0.0, 0.0, 0.4911], ["Ga", 0.1667, 0.3333, 0.4911], ["Ga", 0.3333, 0.6667, 0.4911], ["Ga", 0.3333, 0.1667, 0.4911], ["Ga", 0.5, 0.5, 0.4911], ["Ga", 0.6667, 0.8333, 0.4911], ["Ga", 0.5, 0.0, 0.4911], ["Ga", 0.6667, 0.3333, 0.4911], ["Ga", 0.8333, 0.6667, 0.4911], ["Ga", 0.8333, 0.1667, 0.4911], ["N", 0.1667, 0.6667, 0.4774], ["N", 0.3333, 1.0, 0.4774], ["N", 0.1667, 0.1667, 0.4774], ["N", 0.3333, 0.5, 0.4774], ["N", 0.5, 0.8333, 0.4774], ["N", 0.5, 0.3333, 0.4774], ["N", 0.6667, 0.6667, 0.4774], ["N", 0.8333, 1.0, 0.4774], ["N", 0.6667, 0.1667, 0.4774], ["N", 0.8333, 0.5, 0.4774], ["N", 0.0, 0.8333, 0.4774], ["N", 1.0, 0.3333, 0.4774], ["Ga", 0.1667, 0.6667, 0.4353], ["Ga", 0.3333, 1.0, 0.4353], ["Ga", 0.1667, 0.1667, 0.4353], ["Ga", 0.3333, 0.5, 0.4353], ["Ga", 0.5, 0.8333, 0.4353], ["Ga", 0.5, 0.3333, 0.4353], ["Ga", 0.6667, 0.6667, 0.4353], ["Ga", 0.8333, 1.0, 0.4353], ["Ga", 0.6667, 0.1667, 0.4353], ["Ga", 0.8333, 0.5, 0.4353], ["Ga", 0.0, 0.8333, 0.4353], ["Ga", 1.0, 0.3333, 0.4353], ["N", 0.0, 0.5, 0.4216], ["N", 0.1667, 0.8333, 0.4216], ["N", 0.0, 0.0, 0.4216], ["N", 0.1667, 0.3333, 0.4216], ["N", 0.3333, 0.6667, 0.4216], ["N", 0.3333, 0.1667, 0.4216], ["N", 0.5, 0.5, 0.4216], ["N", 0.6667, 0.8333, 0.4216], ["N", 0.5, 0.0, 0.4216], ["N", 0.6667, 0.3333, 0.4216], ["N", 0.8333, 0.6667, 0.4216], ["N", 0.8333, 0.1667, 0.4216], ["Ga", 0.0, 0.5, 0.3795], ["Ga", 0.1667, 0.8333, 0.3795], ["Ga", 0.0, 0.0, 0.3795], ["Ga", 0.1667, 0.3333, 0.3795], ["Ga", 0.3333, 0.6667, 0.3795], ["Ga", 0.3333, 0.1667, 0.3795], ["Ga", 0.5, 0.5, 0.3795], ["Ga", 0.6667, 0.8333, 0.3795], ["Ga", 0.5, 0.0, 0.3795], ["Ga", 0.6667, 0.3333, 0.3795], ["Ga", 0.8333, 0.6667, 0.3795], ["Ga", 0.8333, 0.1667, 0.3795], ["N", 0.1667, 0.6667, 0.3658], ["N", 0.3333, 1.0, 0.3658], ["N", 0.1667, 0.1667, 0.3658], ["N", 0.3333, 0.5, 0.3658], ["N", 0.5, 0.8333, 0.3658], ["N", 0.5, 0.3333, 0.3658], ["N", 0.6667, 0.6667, 0.3658], ["N", 0.8333, 1.0, 0.3658], ["N", 0.6667, 0.1667, 0.3658], ["N", 0.8333, 0.5, 0.3658], ["N", 0.0, 0.8333, 0.3658], ["N", 1.0, 0.3333, 0.3658], ["H", 0.3333, 1.0, 0.3439], ["H", 0.1667, 0.1667, 0.3439], ["H", 0.3333, 0.5, 0.3439], ["H", 0.5, 0.8333, 0.3439], ["H", 0.6667, 0.6667, 0.3439], ["H", 0.6667, 0.1667, 0.3439], ["H", 0.8333, 0.5, 0.3439], ["H", 0.0, 0.8333, 0.3439], ["H", 1.0, 0.3333, 0.3439], ["Ga", 0.9959, 0.4926, 0.003], ["Ga", 0.1638, 0.8291, 0.9986], ["Ga", 0.0023, 0.9961, 0.9974], ["Ga", 0.1628, 0.331, 0.9979], ["Ga", 0.3305, 0.6632, 0.0044], ["Ga", 0.3328, 0.1591, 0.0031], ["Ga", 0.4885, 0.4857, 0.0003], ["Ga", 0.6654, 0.8277, 0.0071], ["Ga", 0.4987, 0.9941, 0.9999], ["Ga", 0.6586, 0.3194, 0.9969], ["Ga", 0.8307, 0.6574, 0.9973], ["Ga", 0.8273, 0.155, 0.9965], ["N", 0.1611, 0.6636, 0.0154], ["N", 0.3288, 0.9894, 0.0152], ["N", 0.1661, 0.1661, 0.0131], ["N", 0.3306, 0.4949, 0.0149], ["N", 0.5002, 0.8291, 0.0153], ["N", 0.5005, 0.3281, 0.0145], ["N", 0.6618, 0.6566, 0.0118], ["N", 0.8345, 0.9944, 0.013], ["N", 0.667, 0.1611, 0.0136], ["N", 0.8253, 0.4902, 0.0127], ["N", 0.9941, 0.8252, 0.0125], ["N", 0.9938, 0.3221, 0.0132], ["Ga", 0.1652, 0.6674, 0.0565], ["Ga", 0.3323, 0.9978, 0.0561], ["Ga", 0.1664, 0.1673, 0.0551], ["Ga", 0.3326, 0.4981, 0.0562], ["Ga", 0.4991, 0.8341, 0.0571], ["Ga", 0.5011, 0.3324, 0.0559], ["Ga", 0.6665, 0.6634, 0.0558], ["Ga", 0.8361, 0.0024, 0.0557], ["Ga", 0.6676, 0.1671, 0.0549], ["Ga", 0.8312, 0.498, 0.055], ["Ga", 0.9997, 0.8324, 0.0546], ["Ga", 0.9993, 0.331, 0.0551], ["N", 0.0, 0.5, 0.0695], ["N", 0.1667, 0.8333, 0.0695], ["N", 0.0, 0.0, 0.0695], ["N", 0.1667, 0.3333, 0.0695], ["N", 0.3333, 0.6667, 0.0695], ["N", 0.3333, 0.1667, 0.0695], ["N", 0.5, 0.5, 0.0695], ["N", 0.6667, 0.8333, 0.0695], ["N", 0.5, 0.0, 0.0695], ["N", 0.6667, 0.3333, 0.0695], ["N", 0.8333, 0.6667, 0.0695], ["N", 0.8333, 0.1667, 0.0695], ["Ga", 0.0, 0.5, 0.1116], ["Ga", 0.1667, 0.8333, 0.1116], ["Ga", 0.0, 0.0, 0.1116], ["Ga", 0.1667, 0.3333, 0.1116], ["Ga", 0.3333, 0.6667, 0.1116], ["Ga", 0.3333, 0.1667, 0.1116], ["Ga", 0.5, 0.5, 0.1116], ["Ga", 0.6667, 0.8333, 0.1116], ["Ga", 0.5, 0.0, 0.1116], ["Ga", 0.6667, 0.3333, 0.1116], ["Ga", 0.8333, 0.6667, 0.1116], ["Ga", 0.8333, 0.1667, 0.1116], ["N", 0.1667, 0.6667, 0.1253], ["N", 0.3333, 1.0, 0.1253], ["N", 0.1667, 0.1667, 0.1253], ["N", 0.3333, 0.5, 0.1253], ["N", 0.5, 0.8333, 0.1253], ["N", 0.5, 0.3333, 0.1253], ["N", 0.6667, 0.6667, 0.1253], ["N", 0.8333, 1.0, 0.1253], ["N", 0.6667, 0.1667, 0.1253], ["N", 0.8333, 0.5, 0.1253], ["N", 0.0, 0.8333, 0.1253], ["N", 1.0, 0.3333, 0.1253], ["Ga", 0.1667, 0.6667, 0.1674], ["Ga", 0.3333, 1.0, 0.1674], ["Ga", 0.1667, 0.1667, 0.1674], ["Ga", 0.3333, 0.5, 0.1674], ["Ga", 0.5, 0.8333, 0.1674], ["Ga", 0.5, 0.3333, 0.1674], ["Ga", 0.6667, 0.6667, 0.1674], ["Ga", 0.8333, 1.0, 0.1674], ["Ga", 0.6667, 0.1667, 0.1674], ["Ga", 0.8333, 0.5, 0.1674], ["Ga", 0.0, 0.8333, 0.1674], ["Ga", 1.0, 0.3333, 0.1674], ["N", 0.0, 0.5, 0.1811], ["N", 0.1667, 0.8333, 0.1811], ["N", 0.0, 0.0, 0.1811], ["N", 0.1667, 0.3333, 0.1811], ["N", 0.3333, 0.6667, 0.1811], ["N", 0.3333, 0.1667, 0.1811], ["N", 0.5, 0.5, 0.1811], ["N", 0.6667, 0.8333, 0.1811], ["N", 0.5, 0.0, 0.1811], ["N", 0.6667, 0.3333, 0.1811], ["N", 0.8333, 0.6667, 0.1811], ["N", 0.8333, 0.1667, 0.1811], ["Ga", 0.0, 0.5, 0.2232], ["Ga", 0.1667, 0.8333, 0.2232], ["Ga", 0.0, 0.0, 0.2232], ["Ga", 0.1667, 0.3333, 0.2232], ["Ga", 0.3333, 0.6667, 0.2232], ["Ga", 0.3333, 0.1667, 0.2232], ["Ga", 0.5, 0.5, 0.2232], ["Ga", 0.6667, 0.8333, 0.2232], ["Ga", 0.5, 0.0, 0.2232], ["Ga", 0.6667, 0.3333, 0.2232], ["Ga", 0.8333, 0.6667, 0.2232], ["Ga", 0.8333, 0.1667, 0.2232], ["N", 0.1667, 0.6667, 0.2369], ["N", 0.3333, 1.0, 0.2369], ["N", 0.1667, 0.1667, 0.2369], ["N", 0.3333, 0.5, 0.2369], ["N", 0.5, 0.8333, 0.2369], ["N", 0.5, 0.3333, 0.2369], ["N", 0.6667, 0.6667, 0.2369], ["N", 0.8333, 1.0, 0.2369], ["N", 0.6667, 0.1667, 0.2369], ["N", 0.8333, 0.5, 0.2369], ["N", 0.0, 0.8333, 0.2369], ["N", 1.0, 0.3333, 0.2369], ["H", 0.3333, 1.0, 0.2588], ["H", 0.1667, 0.1667, 0.2588], ["H", 0.3333, 0.5, 0.2588], ["H", 0.5, 0.8333, 0.2588], ["H", 0.6667, 0.6667, 0.2588], ["H", 0.6667, 0.1667, 0.2588], ["H", 0.8333, 0.5, 0.2588], ["H", 0.0, 0.8333, 0.2588], ["H", 1.0, 0.3333, 0.2588], ["N", 0.6851, 0.1448, 0.9033], ["O", 0.5647, 0.921, 0.7934], ["O", 0.0311, 0.0065, 0.9595], ["Si", 0.2136, 0.663, 0.8401], ["Si", 0.1765, 0.5325, 0.9506], ["Sc", 0.7163, 0.3153, 0.8746], ["Sc", 0.466, 0.7159, 0.8015], ["O", 0.154, 0.8277, 0.9579], ["N", 0.1144, 0.205, 0.7073], ["O", 0.5068, 0.5538, 0.7993], ["Si", 0.4829, 0.8948, 0.7627], ["Sc", 0.1902, 0.044, 0.9366], ["O", 0.4204, 0.9207, 0.696], ["Sc", 0.3531, 0.3651, 0.7812], ["N", 0.482, 0.5643, 0.6449], ["O", 0.5756, 0.057, 0.6404], ["O", 0.2032, 0.1007, 0.8622], ["Si", 0.018, 0.2769, 0.7173], ["Sc", 0.6914, 0.0904, 0.8189], ["N", 0.3045, 0.6752, 0.6404], ["O", 0.2892, 0.7861, 0.8122], ["O", 0.7638, 0.9083, 0.8884], ["N", 0.2751, 0.0306, 0.8094], ["N", 0.3771, 0.0497, 0.9157], ["N", 0.1406, 0.2196, 0.7667], ["Si", 0.4305, 0.1217, 0.7903], ["O", 0.8032, 0.2936, 0.8374], ["O", 0.3879, 0.4324, 0.7406], ["O", 0.6422, 0.5248, 0.8428], ["O", 0.5666, 0.1897, 0.7042], ["O", 0.4271, 0.3195, 0.687], ["O", 0.4823, 0.843, 0.9094], ["Sc", 0.966, 0.5287, 0.7232], ["O", 0.9648, 0.3229, 0.6882], ["Sc", 0.4775, 0.9903, 0.8791], ["Sc", 0.1228, 0.8635, 0.7312], ["N", 0.1877, 0.3868, 0.9586], ["O", 0.5548, 0.6708, 0.8728], ["Si", 0.1353, 0.1246, 0.7373], ["Si", 0.6977, 0.0294, 0.6539], ["N", 0.59, 0.4272, 0.8957], ["N", 0.6727, 0.8688, 0.643], ["Sc", 0.6896, 0.9828, 0.9206], ["Si", 0.0539, 0.558, 0.8921], ["O", 0.8889, 0.4813, 0.7685], ["Sc", 0.2655, 0.7618, 0.6761], ["N", 0.6307, 0.2888, 0.9551], ["O", 0.8147, 0.6247, 0.9575], ["O", 0.4339, 0.2444, 0.7714], ["Sc", 0.3332, 0.8382, 0.9363], ["Si", 0.9945, 0.3374, 0.6545], ["Sc", 0.8079, 0.2835, 0.9343], ["O", 0.3085, 0.5879, 0.8277], ["N", 0.871, 0.6698, 0.6438], ["O", 0.018, 0.4999, 0.9632], ["O", 0.3393, 0.162, 0.6428], ["Si", 0.1955, 0.1071, 0.8279], ["N", 0.7031, 0.7903, 0.826], ["N", 0.496, 0.9887, 0.9605], ["O", 0.8579, 0.1694, 0.6413], ["Si", 0.006, 0.8306, 0.6569], ["Si", 0.8008, 0.5655, 0.7633], ["O", 0.1365, 0.7005, 0.7101], ["O", 0.578, 0.1662, 0.803], ["Sc", 0.8259, 0.804, 0.7206], ["N", 0.7898, 0.6558, 0.7912], ["O", 0.0394, 0.7028, 0.8951], ["O", 0.0551, 0.6044, 0.8266], ["Si", 0.6722, 0.8358, 0.8598], ["O", 0.0603, 0.3245, 0.8118], ["Sc", 0.3095, 0.5548, 0.7319], ["Si", 0.5467, 0.5129, 0.871], ["Si", 0.7702, 0.0339, 0.7535], ["Sc", 0.2116, 0.3971, 0.8449], ["O", 0.6951, 0.0477, 0.6876], ["O", 0.1102, 0.804, 0.7725], ["O", 0.0107, 0.9603, 0.743], ["N", 0.7498, 0.8712, 0.7522], ["O", 0.6622, 0.4614, 0.7452], ["O", 0.3786, 0.9678, 0.7702], ["Si", 0.8444, 0.5078, 0.6558], ["Si", 0.3166, 0.544, 0.6552], ["O", 0.2749, 0.2732, 0.8198], ["Si", 0.6101, 0.7139, 0.6605], ["O", 0.5119, 0.1724, 0.8635], ["O", 0.1534, 0.8318, 0.6462], ["O", 0.3786, 0.4095, 0.8667], ["N", 0.1672, 0.365, 0.6462], ["Sc", 0.4862, 0.3191, 0.7289], ["N", 0.1797, 0.6145, 0.9201], ["N", 0.9623, 0.4616, 0.6413], ["O", 0.4652, 0.4425, 0.9606], ["O", 0.0121, 0.9696, 0.6421], ["O", 0.2602, 0.0915, 0.7277], ["O", 0.38, 0.5273, 0.9184], ["O", 0.3517, 0.1361, 0.9648], ["O", 0.0344, 0.0571, 0.8143], ["Sc", 0.6395, 0.4675, 0.9369], ["O", 0.0041, 0.8516, 0.6911], ["O", 0.6666, 0.719, 0.6912], ["O", 0.279, 0.2493, 0.9221], ["N", 0.8909, 0.4415, 0.9053], ["O", 0.8995, 0.6771, 0.737], ["O", 0.3132, 0.5786, 0.6891], ["O", 0.8398, 0.4911, 0.6897], ["Sc", 0.8538, 0.8774, 0.7892], ["O", 0.0899, 0.4301, 0.7335], ["Si", 0.4807, 0.1237, 0.9465], ["Sc", 0.356, 0.6482, 0.8906], ["Sc", 0.519, 0.2352, 0.6655], ["Si", 0.5698, 0.0438, 0.708], ["O", 0.8151, 0.1284, 0.9572], ["Sc", 0.3834, 0.2216, 0.8846], ["Si", 0.2363, 0.873, 0.7939], ["O", 0.3112, 0.7837, 0.865], ["O", 0.6868, 0.3839, 0.6419], ["Si", 0.3238, 0.3954, 0.9389], ["O", 0.8769, 0.1628, 0.7326], ["O", 0.3098, 0.6716, 0.9659], ["N", 0.1449, 0.519, 0.8677], ["O", 0.6067, 0.9394, 0.8519], ["Sc", 0.9393, 0.4275, 0.8088], ["Sc", 0.2334, 0.2213, 0.6726], ["N", 0.393, 0.721, 0.7592], ["Si", 0.6637, 0.6245, 0.8149], ["Sc", 0.9932, 0.6547, 0.9354], ["N", 0.6097, 0.0172, 0.7417], ["N", 0.8446, 0.0953, 0.7877], ["Si", 0.0226, 0.182, 0.7932]]}, "definitions": "The barrier for holes is the channel's valence edge less the insulator's, and that for electrons is the insulator's conduction edge less the channel's. By our own rule, the glass's valence edge passes over one filled level for every 20 anions, which in oxides usually puts it 0.2 to 0.7 eV under the highest, and with nitrogen can put it further. Its conduction edge passes over up to as many empty levels that are spread over fewer than ten atoms.", "run_times": ["r²SCAN and HSE06 on the channel's crystal (4 atoms): 11 s on 16 vCPUs (Intel Xeon).", "melt, quench and vibrations of the glass with PET-MAD, 6 runs (116 atoms): 2,148 to 4,333 s each on 4 vCPUs (AMD EPYC).", "r²SCAN relaxation of the glass in the DFT code, 6 runs (116 atoms): 137 to 401 s each on 16 vCPUs (AMD EPYC, Intel Xeon).", "levels of the glass in the DFT code, once with HSE06 and twice with dielectric-dependent PBE0, 6 runs (116 atoms): 233 to 393 s each on 16 vCPUs (AMD EPYC, Intel Xeon).", "melt and quench of the insulator on the channel with PET-MAD, 10 runs (297 atoms): 944 to 4,767 s each on 16 vCPUs (AMD EPYC, Intel Xeon).", "r²SCAN relaxation of the stack in the DFT code, 10 runs (387 atoms): 344 to 1,534 s each on 16 vCPUs (AMD EPYC, Intel Xeon)."]}